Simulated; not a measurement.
{"formula": "ZnS", "space_group": "P3m1", "property": "point defect", "of": {"defect": "Li on Zn's site", "site": ["Zn", "1b", "1/3", "2/3", 0.1251]}, "method": {"name": "DD-RSH-CAM supercell at one k-point, with the atoms held where r²SCAN left them after a search in PBEsol, and corrected for its size", "program": "VASP 6.6.1, with our DFT code for the band gap and the permittivities, and pydefect 0.10.1 for the correction", "known_error": "Four deep acceptors' levels were 0.4 to 1.2 eV deeper than measured."}, "notes": ["VASP then ran DD-RSH-CAM on four of the defect's structures and on the perfect cell, with the atoms held. Those are the states that were stable in r²SCAN or might become so, and the hybrid hasn't tested any other charge. The valence-band top is the perfect cell's highest level, moved by r²SCAN's step from its k-point to the true top, and the gap of 4.1 eV is DD-RSH-CAM's by our DFT code. DD-RSH-CAM's share of exact exchange falls from 100% at short range to 18% at long range, which is the inverse of the crystal's electronic permittivity, and is half way between at 0.4 Å.", "This Li has no valence electron left to give once the defect's charge is −1, so at +1 the further holes are on the host's atoms. Only the nearest neighbours are listed, so longer bonds may be left out.", "The remaining notes are on the crystal's structure and ground state.", "The gap in r²SCAN is typically 20 to 30% too narrow, by our tests."], "caution": "Some of these results are doubtful; see the notes after them.", "structure": {"cell": {"a": 3.81, "c": 24.91}, "sites": [["Zn", "1a", 0, 0, 0], ["Zn", "1a", 0, 0, 0.2504], ["Zn", "1a", 0, 0, 0.6253], ["Zn", "1b", "1/3", "2/3", 0.1251], ["Zn", "1b", "1/3", "2/3", 0.3755], ["Zn", "1b", "1/3", "2/3", 0.7502], ["Zn", "1c", "2/3", "1/3", 0.5004], ["Zn", "1c", "2/3", "1/3", 0.8751], ["S", "1a", 0, 0, 0.0937], ["S", "1a", 0, 0, 0.3442], ["S", "1a", 0, 0, 0.719], ["S", "1b", "1/3", "2/3", 0.2189], ["S", "1b", "1/3", "2/3", 0.4691], ["S", "1b", "1/3", "2/3", 0.8439], ["S", "1c", "2/3", "1/3", 0.594], ["S", "1c", "2/3", "1/3", 0.9688]], "relaxed_in": "r²SCAN", "starting_structure": "a calculated one from the Materials Project"}, "values": {"host_band_gap_eV": 4.1, "stable_charges": [1, 0, -1], "further_charges_may_be_stable": true, "transition_levels": [{"charges": "+1/0", "above_valence_band_eV": 0.37, "below_conduction_band_eV": 3.72}, {"charges": "0/-1", "above_valence_band_eV": 0.6, "below_conduction_band_eV": 3.5}]}, "measured": ["Measured on ZnS (phase not stated): defect level above the valence band 150 meV (for Li, acceptor).", "Measured on ZnS (phase not stated): defect level above the valence band 150 meV, or 0.15 eV (for Li, acceptor)."], "ground_state": {"method": "r²SCAN", "program": "our DFT code", "energy_above_hull_meV_per_atom": 0, "magnetic_order": "none"}, "notes_on_the_results": {"notes": ["Charges from +1 to −1 were calculated, in a supercell of 112 atoms whose images lie 10.1 Å apart. There, at one mean-value k-point, away from Γ, VASP relaxed eleven defect structures with PBEsol, and then, with r²SCAN, the best at each charge that the defect held. A relaxation stops, often at its first step in the second functional, once it is predicted to gain under 4 meV more in the first or 8 meV in the second, and that gain is counted. One that runs out of steps may have up to 50 meV left. The size correction (after Kumagai and Oba) uses a static permittivity of 8.5 to 8.6 by axis. Of three sites it is on the one that is lowest at a charge of −1, by 0.01 and 0.02 eV in PBEsol. Its other charges were started only there, and on another site its levels may differ. Of the eight sites that Zn has, only three were calculated.", "As the Fermi level rises through the gap, the defect's charge goes from +1 to 0, then −1. (+1/0) lies 0.37 eV above the valence-band top and 3.72 eV below the conduction-band bottom. (0/−1) lies 0.60 eV above the valence-band top and 3.50 eV below the conduction-band bottom.", "Counting from the valence-band top, the study from r²SCAN's energies, in HSE06's gap of 3.4 eV, has (0/−1) at 0.42 eV. That puts (0/−1) 2.96 eV below HSE06's conduction-band bottom. That study's energy at a charge of 0 isn't plain r²SCAN's, whose self-interaction tends to spread a carrier. The trapped hole's energy is taken from its orbital, as calculated in the same structure without that carrier.", "At a charge of −1, it has 4 S at 2.37 Å, where Zn had 4 S at 2.34 Å. At a charge of 0, with one unpaired electron and 63% of the atoms' spin on six S, it has 4 S at 2.36 to 2.40 Å, where Zn had 4 S at 2.34 Å. At a charge of +1, it has 4 S at 2.24 to 2.36 Å, where Zn had 4 S at 2.34 Å, and lies 0.5 Å off the site, and 2 S atoms have moved 0.9 Å off their sites, and two S have formed a bond of 2.13 Å.", "With self-interaction taken out, the study in r²SCAN traps a hole 0.42 eV from the valence-band top, at a charge of 0. Methods can differ by half an eV or more on such a carrier, even on one structure.", "No starting structure put a second hole into the first one's distortion, so a state with two may lie lower than any here, which would deepen its level or add one.", "The charge 0 is stable by only 0.11 eV, which is within this method's error, so it may not be stable at all.", "Another form of this crystal is 1 meV per atom lower, so this one may be unstable to a distortion that this supercell can't hold."]}, "run_times": {"this_property": ["Our DFT code, r²SCAN DFPT permittivity and Born charges with their ground state (16 atoms, 98 k-points, further k-points of its own for the field's response): 42 s on 16 vCPUs (AMD EPYC).", "Our DFT code, RPA@r²SCAN dielectric matrix at one q-point with its ground state (16 atoms, 4 k-points, 1,306 empty bands, 150 eV screening cutoff): 41 s on 16 vCPUs (AMD EPYC).", "Our DFT code, DD-RSH-CAM single point (16 atoms, 36 k-points): 49 s on 16 vCPUs (AMD EPYC).", "Our DFT code, r²SCAN single point (16 atoms, 36 k-points): 10 s on 4 vCPUs (AMD EPYC).", "Our DFT code, HSE06 single point (16 atoms, 36 k-points): 42 s on 16 vCPUs (AMD EPYC).", "Our DFT code, r²SCAN single point with band energies (16 atoms, 144 k-points, bands at 4 k-points): 22 s on 4 vCPUs (AMD EPYC).", "Our DFT code, r²SCAN DFPT Γ-point phonons, permittivity and Born charges with their ground state (16 atoms, 98 k-points, further k-points of its own for the field's response): 89 s on 16 vCPUs (AMD EPYC).", "pydefect, finite-size charge corrections, 19 runs: 2 to 8 s each on 4 vCPUs, summing to 58 s.", "Its runs, timed or not, include those on the perfect crystal, and the semilocal search for the defect's structures."]}}